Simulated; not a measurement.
{"formula": "Ba2B6O9(OH)4", "space_group": "P2_1", "property": "relaxed structure and ground state", "method": {"name": "r²SCAN", "program": "dft", "in_general": "The crystal is relaxed with density functional theory in a plane-wave PAW code, using r²SCAN, a meta-GGA functional, with spin. DFT starts from a learned potential's guess (PET-MAD or PET-OMat) where that lies near the starting structure, and from the starting structure too where the guess goes far. A few collinear magnetic orders are tried wherever a moment survives, and the relaxation keeps the starting symmetry unless such an order lowers it. All this is at 0 K, for perfectly ordered crystals, without zero-point energy, spin–orbit coupling, a Hubbard U or long-range dispersion forces."}, "structure": {"cell": {"a": 6.837, "b": 8.721, "c": 8.474, "beta": 100.68}, "sites": [["Ba", "2a", 0.1952, 0, 0.2822], ["Ba", "2a", 0.2458, 0.1397, 0.7638], ["H", "2a", 0.184, 0.8017, 0.6051], ["H", "2a", 0.3228, 0.5477, 0.7381], ["H", "2a", 0.3789, 0.8387, 0.0062], ["H", "2a", 0.4416, 0.2692, 0.2095], ["B", "2a", 0.0721, 0.3544, 0.0574], ["B", "2a", 0.0955, 0.3638, 0.3667], ["B", "2a", 0.1403, 0.6344, 0.0527], ["B", "2a", 0.355, 0.5699, 0.4089], ["B", "2a", 0.367, 0.463, 0.9636], ["B", "2a", 0.4577, 0.2935, 0.4526], ["O", "2a", 0.0083, 0.5158, 0.0344], ["O", "2a", 0.0375, 0.2944, 0.2075], ["O", "2a", 0.063, 0.7747, 0.0794], ["O", "2a", 0.0823, 0.8736, 0.5573], ["O", "2a", 0.162, 0.5273, 0.3614], ["O", "2a", 0.2507, 0.2705, 0.4657], ["O", "2a", 0.2669, 0.465, 0.7924], ["O", "2a", 0.2802, 0.337, 0.039], ["O", "2a", 0.3351, 0.6137, 0.0411], ["O", "2a", 0.4087, 0.7232, 0.4078], ["O", "2a", 0.4171, 0.9459, 0.0173], ["O", "2a", 0.4879, 0.721, 0.6908], ["O", "2a", 0.4973, 0.962, 0.5481]], "relaxed_in": "r²SCAN", "starting_structure": "a measured one from the Crystallography Open Database", "before_relaxation": {"space_group": "P2_1", "cell": {"a": 6.828, "b": 8.706, "c": 8.441, "beta": 100.61}, "sites": [["Ba", "2a", 0.1963, 0, 0.2814], ["Ba", "2a", 0.2455, 0.1389, 0.7632], ["H", "2a", 0.159, 0.8218, 0.624], ["H", "2a", 0.297, 0.5288, 0.727], ["H", "2a", 0.3889, 0.854, 0.0228], ["H", "2a", 0.462, 0.2608, 0.221], ["B", "2a", 0.0717, 0.3537, 0.0576], ["B", "2a", 0.0959, 0.362, 0.3684], ["B", "2a", 0.1409, 0.6327, 0.0528], ["B", "2a", 0.3545, 0.5709, 0.4089], ["B", "2a", 0.3665, 0.4606, 0.962], ["B", "2a", 0.4591, 0.2935, 0.4518], ["O", "2a", 0.0081, 0.5165, 0.034], ["O", "2a", 0.0356, 0.294, 0.2084], ["O", "2a", 0.0648, 0.7745, 0.0808], ["O", "2a", 0.0788, 0.8725, 0.5539], ["O", "2a", 0.1614, 0.5272, 0.3617], ["O", "2a", 0.2514, 0.2695, 0.4657], ["O", "2a", 0.2666, 0.463, 0.7915], ["O", "2a", 0.2794, 0.3351, 0.0388], ["O", "2a", 0.3353, 0.6125, 0.0419], ["O", "2a", 0.4078, 0.7248, 0.4072], ["O", "2a", 0.4179, 0.9449, 0.0167], ["O", "2a", 0.4869, 0.7213, 0.6898], ["O", "2a", 0.4963, 0.963, 0.5476]]}}, "values": {"volume_Å3_per_atom": 9.93, "density_g_per_cm3": 3.69, "formation_energy_eV_per_atom": -2.437, "cohesive_energy_eV_per_atom": 5.94, "band_gap_eV": 6.06, "least_direct_gap_eV": 6.06, "magnetic_order": "none"}, "measured": ["Measured at an unlisted temperature: a = 6.828 Å, b = 8.706 Å, c = 8.441 Å and β = 100.61° (Wang et al., Inorganic Chemistry, 2012; COD 4328246). The relaxed volume is 0.7% larger. In the measured cell, the relaxed fractional coordinates put every atom but H within 0.04 Å of its measured place, and every H within 0.32 Å. A measured place of H is often rough, above all where it was found with X-rays, which hardly see H and put it too near the atom that it is bonded to."], "notes_on_the_results": {"notes": ["Relaxed Ba₂B₆O₉(OH)₄: space group P2_1, 50 atoms in the primitive cell, 9.93 Å³ per atom, 3.69 g/cm³", "Neighbours: Ba1 has 10 O at 2.66 to 3.12 Å [1 more O at 3.70 Å]. Ba2 has 11 O at 2.78 to 3.14 Å [1 more O at 3.61 Å]. H1 and H3 have 1 O at 0.97 Å, and face 1 O at 2.01 to 2.19 Å (O–H···O 156 to 166°). H2 and H4 have 1 O at 0.97 to 0.99 Å, and face 1 O at 1.75 to 1.97 Å (O–H···O 163 to 170°). B1, B2, B5 and B6 have 4 O at 1.43 to 1.51 Å. B3 and B4 have 3 O at 1.36 to 1.39 Å. O1, O3, O6 and O10 have 2 B at 1.36 to 1.51 Å (119 to 122° apart) and 2 Ba at 2.66 to 3.08 Å. O2, O5, O8 and O9 have 2 B at 1.36 to 1.50 Å (112 to 127° apart) and 1 Ba at 2.81 to 3.04 Å. O4, O7 and O11 have 1 H at 0.97 Å, 1 B at 1.46 to 1.48 Å and 2 Ba at 2.81 to 3.12 Å. O12 has 1 H at 0.99 Å, 1 B at 1.48 Å and 1 Ba at 2.88 Å. O13 has 2 B at 1.38 and 1.50 Å (122° apart) and 2 Ba at 2.78 and 3.14 Å. The shortest Ba–B distance is 3.30 Å.", "DFT ends in this structure both from the starting structure and from a learned potential's guess.", "Formation energy: −2.437 eV per atom, from bcc Ba (space group Im-3m), H₂ molecules, α-rhombohedral B (space group R-3m) and O₂ molecules.", "Magnetism: no moments survive from a start with parallel spins.", "Band gap (r²SCAN): 6.06 eV, direct, at Γ."]}, "run_times": {"this_calculation": ["The learned potential PET-MAD, first guess at the structure, which DFT may not use (50 atoms): 26 s on 4 vCPUs (AMD EPYC).", "r²SCAN single point, 3 runs (50 atoms): from 17 s (24 k-points, spin-polarised) to 82 s (90 k-points) on 16 vCPUs, summing to 2.2 min.", "r²SCAN relaxation, 2 runs (50 atoms): 13 s (12 k-points, 8 steps) and 30 s (24 k-points, 7 steps) on 16 vCPUs (AMD EPYC).", "r²SCAN single point with band energies, 2 runs (50 atoms, 24 k-points): 8 s (bands at 5 k-points) and 27 s (bands at 70 k-points) on 16 vCPUs (AMD EPYC).", "Together these used 58 vCPU-minutes."]}}